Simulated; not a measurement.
{"formula": "CuAu2GeSe4", "space_group": "I-4", "property": "electric field gradients and quadrupole couplings", "method": {"name": "r²SCAN", "program": "dft", "known_error": "These runs use's own PAW data, which differ from the ground state's."}, "notes": ["The gradients are for atoms at rest. Vzz is the tensor's principal value of largest size. A coupling is the size of eQVzz/h, for the isotope's tabulated quadrupole moment Q (Stone, IAEA, INDC(NDS)-0833, 2021). A site's number counts its element's sites in the structure's order.", "Spin–orbit coupling is left out, which can move the gradients at and beside Au. In our tests it moved some heavy elements' by next to nothing, and Bi's in Bi₂Se₃ by over half."], "caution": "Some of these results are doubtful; see the notes after them.", "values": {"sites": {"Cu": {"Vzz_1e21_V_per_m2": -0.94, "asymmetry": 0.0, "isotope": "63Cu", "quadrupole_coupling_size_MHz": 5.02, "highest_NQR_line_MHz": 2.51}, "Au1": {"Vzz_1e21_V_per_m2": 0.79, "asymmetry": 0.0, "Vzz_axis": "along c", "isotope": "197Au", "quadrupole_coupling_size_MHz": 10.4, "highest_NQR_line_MHz": 5.21}, "Au2": {"Vzz_1e21_V_per_m2": 9.67, "asymmetry": 0.0, "Vzz_axis": "along c", "isotope": "197Au", "quadrupole_coupling_size_MHz": 128, "highest_NQR_line_MHz": 64.0}, "Ge": {"Vzz_1e21_V_per_m2": -0.28, "asymmetry": 0.0, "isotope": "73Ge", "quadrupole_coupling_size_MHz": 1.32, "highest_NQR_line_MHz": 0.22}, "Se": {"Vzz_1e21_V_per_m2": 24.1, "asymmetry": 0.29}}}, "structure": {"cell": {"a": 5.829, "c": 11.142}, "sites": [["Cu", "2a", 0, 0, 0], ["Au", "2b", 0, 0, 0.5], ["Au", "2c", 0, 0.5, 0.25], ["Ge", "2d", 0, 0.5, 0.75], ["Se", "8g", 0.2239, 0.2486, 0.8768]], "relaxed_in": "r²SCAN", "starting_structure": "a calculated one from the Alexandria database"}, "ground_state": {"method": "r²SCAN", "program": "dft", "energy_above_hull_meV_per_atom": 103, "magnetic_order": "none"}, "notes_on_the_results": {"notes": ["At Au1, a coarser mesh of k-points changes the gradient by 9%.", "By Löwdin's projections in the DFT code, Au1's d orbitals hold 9.72 electrons, and dxy + dx²−y² − (dxz + dyz)/2 − dz² is −0.04, with z along the axis of Vzz; Au2's d orbitals hold 9.73 electrons, and dxy + dx²−y² − (dxz + dyz)/2 − dz² is −0.02, with z along the axis of Vzz. These counts move charge from anions to cations, so they compare only between sites with like neighbours, and to about 0.03 electron. A positive imbalance makes Vzz more positive, but uneven p orbitals, which aren't counted, often outweigh it.", "The gradient at Au1 and Au2 is less sure than the known error says. Those of linear gold(I) were 11 to 38% too small, and those of square-planar gold(III) up to 1.9 mm/s off, most of all where the measured one is near zero.", "At Cu, Ge and Se, a coarser mesh of k-points may change the gradient by up to a quarter, or by 0.04 × 10²¹ V/m² where it is small."]}, "run_times": {"this_property": ["r²SCAN single point with electric field gradients (8 atoms, 2,000 k-points): 2.0 min on 4 vCPUs (Intel Xeon).", "r²SCAN single point with electric field gradients on a coarser k-mesh as a check (8 atoms, 972 k-points): 2.4 min on 4 vCPUs (Intel Xeon).", "r²SCAN single point (8 atoms, 432 k-points): 69 s on 4 vCPUs (Intel Xeon).", "Together these used 22 vCPU-minutes."]}}